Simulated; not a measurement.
{"formula": "Sc8Fe2Ga", "space_group": "C2/m", "property": "Bader charges", "method": {"name": "r²SCAN, with Bader's analysis of the density", "program": "our DFT code", "known_error": "In our tests on over 100 crystals, our DFT code's and VASP's mean charges of an element differed by 0.01 e in the median, and by about 0.3 e at most, in perchlorates, where our DFT code's match a calculation with all the electrons."}, "notes": ["Sites are numbered by element in the order of the structure's list, and are given only where an element's atoms differ by 0.05 e or more.", "A Bader charge is not an oxidation state: in a salt it's usually smaller, and in an alloy it also counts how the atoms share the space.", "Our own script averages the atoms' charges, and gives any maximum of the density on a bond between two like atoms of a non-metal or metalloid to those atoms.", "Electrons between the atoms, as in an electride, count as an atom's unless the density has a maximum there.", "The remaining notes are on the crystal's structure and ground state.", "r²SCAN puts the magnetic metals Cr, Fe and Co too low in energy beside many of their compounds, so one that has been made can seem unstable, most of all where that element is among its competing phases.", "r²SCAN can give a metal moments that are too large, or that the real one lacks, and can choose the wrong order."], "structure": {"cell": {"a": 8.138, "b": 12.235, "c": 4.861, "beta": 105.71}, "sites": [["Sc", "4g", 0, 0.2384, 0], ["Sc", "4i", 0.3786, 0, 0.1923], ["Sc", "8j", 0.1983, 0.1335, 0.5871], ["Fe", "4h", 0, 0.3155, 0.5], ["Ga", "2a", 0, 0, 0]], "relaxed_in": "r²SCAN", "starting_structure": "a calculated one from the Alexandria database"}, "values": {"mean_charges_e": {"Sc": 1.13, "Fe": -3.23, "Ga": -2.6}, "charges_of_unlike_sites_e": {"Sc1": 1.17, "Sc2": 1.13, "Sc3": 1.11}, "mean_basin_volumes_Å3": {"Sc": 15.2, "Fe": 35.9, "Ga": 39.9}}, "ground_state": {"method": "r²SCAN", "program": "our DFT code", "energy_above_hull_meV_per_atom": 146, "magnetic_order": "antiferromagnetic"}, "run_times": {"this_property": ["Our DFT code, r²SCAN single point with Bader charges (22 atoms, 192 k-points, spin-polarised): 3.3 min on 16 vCPUs (Intel Xeon)."]}}